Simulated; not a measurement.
{"formula": "NaAm5Se8", "space_group": "I-4", "property": "orbital make-up of the electronic states", "method": {"name": "r²SCAN+rVV10, with Löwdin's projections of the states", "program": "our DFT code", "known_error": "In our tests on 61 crystals, our DFT code and VASP agreed within 0.05 eV on a centre and 1 point on a share nine times in ten, but another choice of orbitals often changes a share by 10 to 60% of itself, and typically moves a centre by 0.1 eV, or by 0.3 for an early metal's d and 0.7 for a metal's p."}, "notes": ["Our DFT code projects the states on free atoms' orbitals, made orthogonal by Löwdin's method, and our own script averages over energy, so counts and shares are approximate.", "A shell's centre is the mean energy of the middle 80% of its filled states, over all its element's atoms, and its marks are the means around their 10% and 90% points. Its count includes its share of the bonds, so a formally empty shell has one too.", "Energies are from the Fermi level, and states are counted down to −12 eV, or −17 for Am 6d and Se 4p. A shell may have gaps between its marks, so its centre is a mean and needn't be a level. Weight in a distant band can pull a mark far out, and the centre too.", "In reality the 5f states of Am are much changed by spin–orbit coupling and by correlation, which are left out, so their figures are only a rough guide.", "Densities of states are of both spins, and are converged to about 5%, except beside narrow peaks and in dips. Those at the Fermi level are averaged over about 0.1 eV, so beside a steep edge they take in its tail.", "The rest of the states lies in shells that aren't named, such as most elements' outer s, or in no orbital, as between the atoms. Most metals' empty p shells aren't projected on, so their neighbours' counts and shares take in part of that weight.", "The d shell of Am is wide enough to take in part of the neighbours' states, so its weight in the filled states and at the Fermi level can be too high.", "These states are calculated without spin–orbit coupling, which would split Se 4p.", "The remaining notes are on the crystal's structure and ground state.", "Nearly all the compounds of Am from which the hull is built are copies of like elements' compounds, so a missing competing phase is likelier than usual.", "A partly filled 5f shell has several states in r²SCAN, and a calculation can end in one that is up to 0.1 eV per atom above the lowest, with another gap and another ranking of the magnetic orders. In our tests against measurement, r²SCAN bound trivalent americium too weakly, by about 0.8 eV for each Am atom, and tetravalent by 0.4. So it can make americium divalent where it really isn't.", "The ground state's moments on americium are the spins alone, without the orbital moments that spin–orbit coupling brings. In trivalent americium, the usual kind, the orbital moment cancels the spin, so americium may really have no moment.", "r²SCAN puts the filled 5f levels of americium too high and the empty ones too low, which can close a gap, and then makes its magnetic order unreliable.", "r²SCAN+rVV10 can give a metal moments that are too large, or that the real one lacks, and can choose the wrong order."], "values": {"filled_shells": {"Am 6d": {"electrons_per_atom": 2.0, "centre_eV": null, "lower_mark_eV": null, "upper_mark_eV": -1.1}, "Am 5f": {"electrons_per_atom": 6.5, "centre_eV": -0.73, "lower_mark_eV": -1.5, "upper_mark_eV": -0.3}, "Se 4p": {"electrons_per_atom": 4.4, "centre_eV": -2.53, "lower_mark_eV": -4.1, "upper_mark_eV": -1.0}}, "states_at_the_fermi_level_per_eV_per_atom": 0.94, "mean_states_per_eV_per_atom_in_ranges_from_the_fermi_level": {"−1.5 to 0 eV": 1.85, "−0.3 to 0 eV": 1.05, "0 to 0.3 eV": 0.66, "0 to 1.5 eV": 0.24}, "shares_at_the_fermi_level_percent": {"Am 5f": 71, "Se 4p": 20, "Am 6d": 6, "the rest": 3}, "states_at_the_fermi_level_per_eV_per_atom_of_its_element": {"Am 6d": 0.16, "Am 5f": 1.86, "Se 4p": 0.33}}, "structure": {"cell": {"a": 8.774, "c": 8.818}, "sites": [["Na", "2a", 0, 0, 0], ["Am", "2c", 0, 0.5, 0.25], ["Am", "8g", 0.1269, 0.2519, 0.6283], ["Se", "8g", 0.0752, 0.1796, 0.3092], ["Se", "8g", 0.0738, 0.3263, 0.9492]], "relaxed_in": "r²SCAN+rVV10", "starting_structure": "a guess, made by putting other elements into another crystal's structure, with its cell estimated from like compounds, by learned potentials and a fit to DFT's volumes"}, "ground_state": {"method": "r²SCAN+rVV10", "program": "our DFT code", "energy_above_hull_meV_per_atom": 25, "magnetic_order": "ferromagnetic"}, "notes_on_the_results": {"notes": ["Part of Am 6d lies far down, among the s bands, which pull its lower mark down to −12.6 eV, and can pull its centre too, which comes out at −4.39 eV, so neither is given as a value.", "Within 1.5 eV of the Fermi level the density of states, per eV and atom and averaged over about 0.1 eV, is highest (4.76) at −0.75 eV. It stays above half of that from −0.93 to −0.53 eV. Within 1.5 eV of the Fermi level it is lowest (0.000) at +1.35 eV."]}, "run_times": {"this_property": ["Our DFT code, r²SCAN+rVV10 single point with density of states (14 atoms, 6×6×6 k-mesh, 11×11×11 k-mesh for the density of states, spin-polarised): 7.3 min on 16 vCPUs (Intel Xeon)."]}}